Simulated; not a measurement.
{"fragment": "Rh(C2H5)(PF3)2", "formula": "RhP2C2H5F6", "face": "RhAl(110)", "about": "Part of a network of reactions for the thermal atomic layer deposition of RhAl on itself. The slab was cut from the crystal at rev-vdW-DF2's lattice (a = 2.990 Å), and is 6.4 Å thick, with its lowest 50% of atoms held and Al and Rh outermost. In rev-vdW-DF2 it had the lowest surface energy of 8 endings of 5 low-index faces that aren't polar, each in its smallest cell, at chemical potentials midway between those of the film's equilibria with its two neighbouring solids. In rev-vdW-DF2's tests of this slab with Cl, CO and an adatom, a finer k-mesh than the energies' moved an energy of adsorption by up to 0.04 eV (2.3%), a wider cell (where the site was the same) by 0.009 eV (0.5%), and more held layers by 0.06 eV (3.7%), where the percentages are of those energies' mean size.", "method": "Plane-wave PAW DFT. rev-vdW-DF2 made the structures and vibrations, from starts that learned potentials proposed, and r²SCAN+rVV10, optB88-vdW and RPBE are single points on those structures. optB88-vdW is close kin to rev-vdW-DF2, so their agreement shows little, and RPBE has no dispersion, so it binds large fragments too weakly. A star marks what is adsorbed. Each fragment is alone in its cell on a clean face, where a film that grows is crowded and rough. Energies are electronic, with no zero-point energy unless they say so. The slab is Al56Rh56, with its lowest 56 atoms held, in a cell of 1.77 nm² by 25 Å, with a dipole correction. Its k-mesh is 2×2 shifted for structures and 2×2 shifted for energies, which are extrapolated from a Gaussian smearing of 0.2 eV. Each energy had a search for lower electronic states. rev-vdW-DF2's also tested for a magnet, and the other methods have spin only where it found one. Free molecules and solids were relaxed in rev-vdW-DF2 too, in cells and meshes of their own, and each method has one cutoff for them and the slab. Atoms count as bonded within 1.22 times the sum of their covalent radii plus 0.1 Å, and hollows of different stacking aren't told apart. Wavenumbers are with the slab held still, so by the reduced mass the stretch of a bond to one of its atoms is too low, by up to about half where that atom is much the lighter.", "search": "The learned potential PET-MAD relaxed 112 starts, which were made by docking it at random sites. It then tried 96 changes to the lowest. Another learned potential relaxed 144 more starts. DFT relaxed 4 of the proposed structures.", "known_errors": ["Against 9 binding energies of H, O and small molecules on Ru, Rh and Ir, derived from measurements, the mean absolute error was 0.33 eV (29% of the mean size) in rev-vdW-DF2, 0.49 (43%) in r²SCAN+rVV10, 0.33 (29%) in optB88-vdW and 0.29 (25%) in RPBE. In rev-vdW-DF2, all of them were too strong. RPBE's error is mostly that of NH₃ and two alkanes, which it binds too weakly or not at all. In rev-vdW-DF2, 7 differences between them of over 0.2 eV (0.61 on average) were 25% off, and 100% had the right sign. So rev-vdW-DF2 missed our pass mark (0.2 eV and 25%, with differences under 50% off and 85% right in sign). Trends between faces are barely tested. No measured case had a halogen, a precursor or a large ligand, or was on Mo or a compound.", "In all 26 whole reactions that were checked against tabulated enthalpies (of metal halides, carbonyls and RuO₄), all four methods put the way from the gaseous precursor to the film too far uphill, by a mean 1.6 to 1.9 eV a molecule (47% to 57% of the mean size). Their spread doesn't show this error, and how it's shared among the steps is unknown.", "A random 75 early fragments were searched again, about three times as hard and from another seed. In rev-vdW-DF2 that found a state over 0.1 eV lower (3% of a mean formation energy) in 6 of them, by at most 0.8 eV. The larger ones among them had had about 50 to 65 starts on PET-MAD, where later ones have 112."], "first_starts_that_became_something_else_on_PET-MAD": {"Rh(C2H5)(PF2)(PF3)* + F*": 36, "Rh(C2H5)(PF2)2* + 2 F*": 12, "Rh(C2H5)(PF)(PF3)* + 2 F*": 6, "Rh(C2H5)(PF2)(PF)* + 3 F*": 4, "others": 16}, "formation_energy_eV": {"reaction": "Rh(solid) + 2 CH4(g) + 6 HF(g) + 2 PH3(g) → Rh(C2H5)(PF3)2* + 7.5 H2(g)", "rev-vdW-DF2": -3.67, "r²SCAN+rVV10": -4.23, "optB88-vdW": -4.05, "RPBE": -1.19, "range": "3.04 eV, 93% of their mean size (0.56 eV without RPBE)", "signs": "agree"}, "in_rev-vdW-DF2": {"bonded": "Rh to 2 Al and 2 Rh", "bonds_to_the_slab_Å": {"Rh1–Al(s)": [2.51, 2.54], "Rh1–Rh(s)": [2.83, 2.99]}, "own_bonds_Å": {"Rh1–C2": 2.22, "C2–C5": 1.51, "Rh1–P10": 2.19, "F9–P10": 1.59, "P10–F11": 1.59, "P10–F12": 1.58, "Rh1–P14": 2.2, "F13–P14": 1.59, "P14–F15": 1.59, "P14–F16": 1.59}, "bader_charge_e": -0.74, "bader_charges_e": {"Rh1": -0.61, "C2": -0.12, "C5": 0.02, "F9": -0.81, "P10": 2.39, "F11": -0.79, "F12": -0.81, "F13": -0.82, "P14": 2.37, "F15": -0.79, "F16": -0.81}, "work_function_eV": {"clean": 5.02, "with_it": 5.09}, "d_band_centre_of_the_bonded_atoms_when_clean_eV": -1.62, "largest_move_of_a_slab_atom_Å": 0.12, "wavenumbers_cm-1": "21 34 38 42 48 62 67 89 98 110 131 162 164 186 193 217 233 239 272 278 317 338 360 372 399 481 492 640 765 772 784 794 801 813 881 919 1001 1102 1199 1316 1362 1403 1418 2668 2909 2944 3011 3023", "poses_and_their_eV_above_it_on_the_structures_mesh": [["Rh to 2 Al and 2 Rh", 0.0], ["Rh to 2 Al and 2 Rh", 0.18]], "structure_Å": "Rh1 0.00 0.00 1.89; C2 -1.32 -1.29 3.12; H3 -2.31 -1.00 2.74; H4 -1.21 -0.92 4.15; C5 -1.11 -2.78 3.06; H6 -0.13 -3.11 3.42; H7 -1.89 -3.29 3.65; H8 -1.21 -3.18 2.01; F9 2.18 -2.29 3.09; P10 1.66 -0.78 3.07; F11 1.48 -0.66 4.65; F12 3.08 -0.08 2.99; F13 -0.43 3.22 2.85; P14 -0.90 1.70 2.94; F15 -0.66 1.59 4.52; F16 -2.47 1.94 3.06; Al(s) 1.38 0.84 -0.07; Al(s) -1.18 -0.97 -0.10; Rh(s) -1.15 1.68 -0.09; Rh(s) 1.31 -1.78 -0.13"}, "run_times": ["a search for a fragment's poses with the learned potential PET-MAD (128 atoms): 1,557 s on 16 vCPUs (Intel Xeon).", "relaxations with a learned potential, and not DFT (128 atoms): 37 s on one shared H100.", "rev-vdW-DF2 relaxation of a slab, 5 runs (112 to 128 atoms): 67 to 837 s each on 16 vCPUs (AMD EPYC, Intel Xeon).", "rev-vdW-DF2 single point on a slab, with a search for lower electronic states, 3 runs (112 to 128 atoms): 44 to 496 s each on 16 vCPUs (AMD EPYC).", "r²SCAN+rVV10 single point on a slab, with a search for lower electronic states, 2 runs (112 to 128 atoms): 207 to 293 s each on 16 vCPUs (AMD EPYC).", "optB88-vdW single point on a slab, with a search for lower electronic states, 2 runs (112 to 128 atoms): 58 to 82 s each on 16 vCPUs (AMD EPYC, Intel Xeon).", "RPBE single point on a slab, with a search for lower electronic states, 2 runs (112 to 128 atoms): 45 to 47 s each on 16 vCPUs (AMD EPYC).", "rev-vdW-DF2 force constants of an adsorbate by finite differences in the DFT code, 3 runs (128 atoms): 670 to 867 s each on 16 vCPUs (AMD EPYC)."]}